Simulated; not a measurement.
{"series": "Loss of H from MH(OMe)3 as a radical, in the gas", "what_changes": "the central atom, M", "about": "These values are gathered from the members' own records, and the series may have further members that aren't given here. A pair of members is compared in the methods that have both. The methods disagree on it if two put it in opposite orders, each by more than any stated margin, and it's otherwise too close to tell if one is within that margin. Signs are counted likewise. A percentage is null where the mean size is within the margin. Agreement between methods doesn't show that they're right.", "quantities": [{"quantity": "the reaction's enthalpy at 298 K, in kJ/mol", "methods_and_checks": [{"for": ["TiH(OMe)3", "ZrH(OMe)3", "HfH(OMe)3"], "about": "Single points, in Gaussian bases, on PBE0-D3(BJ) structures, with shared vibrational and spin–orbit terms. CCSD(T) is in a triple-zeta basis, with MP2's correction to quadruple zeta. A member may never have been made. The check that follows covers only the members that are marked as within it. On 30 measured transition metals' bond enthalpies (nearly all to F, Cl or methyl, and none of them to Zr or Hf), ωB97M-V is off by a mean of 18 kJ/mol (4.8%), and passes the marks that were set beforehand."}, {"for": ["SiH(OMe)3"], "about": "Single points, in Gaussian bases, on PBE0-D3(BJ) structures, with shared vibrational and spin–orbit terms. CCSD(T) is in a triple-zeta basis, with MP2's correction to quadruple zeta. A member may never have been made. The check that follows covers only the members that are marked as within it. On 36 measured main-group bond enthalpies (nearly all to H, halogens or alkyls, and none of them to Ga or In), ωB97M-V is off by a mean of 10 kJ/mol (3.1%), and passes the marks that were set beforehand."}], "members": [{"member": "TiH(OMe)3", "ωB97M-V": 244.3, "PBE0-D3(BJ)": 239.1, "r²SCAN-D4": 261.3, "ωB97M(2)": 251.8, "CCSD(T)": 256.5}, {"member": "ZrH(OMe)3", "ωB97M-V": 314.8, "PBE0-D3(BJ)": 298.1, "r²SCAN-D4": 300.1, "ωB97M(2)": 309.0, "CCSD(T)": 311.9}, {"member": "HfH(OMe)3", "ωB97M-V": 339.3, "PBE0-D3(BJ)": 319.9, "r²SCAN-D4": 321.8, "ωB97M(2)": 332.9, "CCSD(T)": 334.0}, {"member": "SiH(OMe)3", "note": "It's within the check.", "ωB97M-V": 411.6, "PBE0-D3(BJ)": 385.7, "r²SCAN-D4": 384.3, "ωB97M(2)": 408.1, "CCSD(T)": 408.9}], "agreement": {"margin": 4.0, "all methods": {"on_each_member's_sign": {"agree": 4, "disagree": 0}, "on_each_pair's_order": {"agree": 6, "disagree": 0}}, "PBE0-D3(BJ) against ωB97M-V": {"on_each_member's_sign": {"agree": 4, "disagree": 0}, "on_each_pair's_order": {"agree": 6, "disagree": 0}, "mean_difference": -16.8, "mean_absolute_difference_as_percent_of_the_mean_size": 5.1, "mean_absolute_difference_in_changes_between_members_as_percent_of_their_mean_size": 12.3}, "r²SCAN-D4 against ωB97M-V": {"on_each_member's_sign": {"agree": 4, "disagree": 0}, "on_each_pair's_order": {"agree": 6, "disagree": 0}, "mean_difference": -10.6, "mean_absolute_difference_as_percent_of_the_mean_size": 5.8, "mean_absolute_difference_in_changes_between_members_as_percent_of_their_mean_size": 25.8}, "ωB97M(2) against ωB97M-V": {"on_each_member's_sign": {"agree": 4, "disagree": 0}, "on_each_pair's_order": {"agree": 6, "disagree": 0}, "mean_difference": -2.05, "mean_absolute_difference_as_percent_of_the_mean_size": 1.8, "mean_absolute_difference_in_changes_between_members_as_percent_of_their_mean_size": 8.4}, "CCSD(T) against ωB97M-V": {"on_each_member's_sign": {"agree": 4, "disagree": 0}, "on_each_pair's_order": {"agree": 6, "disagree": 0}, "mean_difference": 0.325, "mean_absolute_difference_as_percent_of_the_mean_size": 1.8, "mean_absolute_difference_in_changes_between_members_as_percent_of_their_mean_size": 10.0}}}, {"quantity": "the length of the bond that breaks, in Å", "methods_and_checks": ["Relaxed in PBE0-D3(BJ), in the DFT code. On 33 measured gas-phase bond lengths, PBE0-D3(BJ) is off by a mean of 0.009 Å (0.5%), and passes the marks that were set beforehand."], "members": [{"member": "TiH(OMe)3", "PBE0-D3(BJ)": 1.7}, {"member": "ZrH(OMe)3", "PBE0-D3(BJ)": 1.874}, {"member": "HfH(OMe)3", "PBE0-D3(BJ)": 1.851}, {"member": "SiH(OMe)3", "PBE0-D3(BJ)": 1.477}]}]}